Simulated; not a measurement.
{"reaction": "GaMe2(NHiPr) → GaMe2 + NHiPr", "what": "Loss of NHiPr from (isopropylamido)dimethylgallium as a radical, in the gas", "ligands": {"Me": "methyl", "NHiPr": "isopropylamido"}, "about": "Each species is calculated as one uncharged molecule in vacuum, in its lowest form found, whatever its form in a real solid, liquid or vapour. Molecules are chosen to fill series, and some have never been made.", "series": ["Loss of NHiPr from MMe2(NHiPr) as a radical, in the gas", "Loss of X from GaMe2X as a radical, in the gas"], "method": {"program": "The DFT code, in Gaussian basis sets, with all electrons and scalar relativity (X2C).", "structures": "Shapes, conformers and spins were searched with the learned potential OrbMol-v2. The lowest few of each spin were then relaxed in PBE0-D3(BJ), which also gave the harmonic vibrations. That used x2c-TZVPPall on C and H, and the energies' basis on other atoms.", "energies": "Single points on those structures, each with a search for lower electronic states, in x2c-TZVPPall (quadruple zeta from K on) with added diffuse functions, and with no counterpoise correction. Open shells are unrestricted, and so is a singlet where that lowers it. Each species has the spin that is lowest in ωB97M-V, which is the main method. ωB97M(2) is a double hybrid.", "CCSD(T)": "On restricted Hartree–Fock orbitals, in x2c-TZVPPall, plus MP2's change on going to x2c-QZVPPall with added diffuse functions. Hf to Hg instead have cc-pwCVTZ-PP and cc-pwCVQZ-PP, with core potentials. The valence is correlated, with any shells just under it, and the rest is frozen. It isn't extrapolated to a complete basis.", "thermal_terms": "An ideal gas at 1 bar, of rigid rotors with PBE0-D3(BJ)'s unscaled harmonic vibrations. The entropy of modes under about 100 cm⁻¹ is damped by Grimme's formula. Only one conformer counts, so entropies and free energies of floppy molecules are rough. All the methods share these terms, and the spin–orbit shift.", "charges_and_bond_orders": "Intrinsic charges and spin populations come from the DFT code's own form of intrinsic atomic orbitals, and bond orders are Wiberg–Mayer indices in similar orbitals.", "spin_orbit_coupling": "Only degenerate radicals' first-order lowering is counted, from their PBE0 orbitals, or for a free atom from the DFT code's built-in PBE atom."}, "check_against_measurements": "This reaction counts as unchecked, as the check had too few cases like it. On 36 measured main-group bond enthalpies (nearly all to H, halogens or alkyls, and none of them to Ga or In), ωB97M-V is off by a mean of 10 kJ/mol (3.1%), and passes the marks that were set beforehand.", "check_of_the_search": "Of 139 random reactions that were searched again, with 2.5 times the effort and other random starts, 0 of 263 species and 2 of 32 saddles came out over 4 kJ/mol lower. The largest fall in a barrier was 41 kJ/mol (13%). The reaction enthalpies moved by a mean of 0.1 kJ/mol (0.04%). That leaves out 1 whose repeat hadn't ended.", "products_less_reactants": {"enthalpy_at_298_K_kJ_per_mol": {"ωB97M-V": 363.3, "PBE0-D3(BJ)": 350.8, "r²SCAN-D4": 342.6, "ωB97M(2)": 373.9, "CCSD(T)": 375.4}, "agreement": "The 5 values agree on its sign. They span 33 kJ/mol, or 9% of ωB97M-V's.", "its_parts_kJ_per_mol": {"ωB97M-V electronic energy": 377.6, "spin–orbit shift": 0.0, "PBE0-D3(BJ) zero-point energy": -15.8, "heating to 298 K": 1.6}, "PBE0-D3(BJ)_entropy_at_298_K_J_per_mol_K": 189, "ωB97M-V_Gibbs_energy_at_1_bar_kJ_per_mol": {"298 K": 307, "500 K": 266, "700 K": 226}, "D3(BJ)_dispersion's_part_of_PBE0's_value_kJ_per_mol": 9.8}, "the_broken_bond_in_PBE0-D3(BJ)": {"ligand": "NHiPr", "distances_Å": {"Ga–N": 1.818}, "bond_order": 1.04, "relaxed_force_constant_N_per_m": 357, "ligand's_intrinsic_charge_e": -0.3, "ligand's_Bader_charge_e": -0.56, "electronic_energy_to_part_the_unrelaxed_fragments_kJ_per_mol": 373, "their_relaxation_afterwards_kJ_per_mol": {"the rest": -4, "the ligand": -5}}, "ceilings_on_the_rate": {"method": "A rough ceiling, as no path was searched: the equilibrium constant, times the rate at which the two products would rejoin if every collision of hard spheres 5 Å across did so, and at most kT/h. A barrier to rejoining, a change of spin or the need to line up makes the real rate lower, perhaps by powers of ten. It's the forward rate alone, in the high-pressure limit, so a small molecule at a reactor's pressure can be far slower, and a surface far faster. The rates aren't checked against measurements, and an error of 10 kJ/mol changes one 8-fold at 300 °C. The methods share their entropies, whose error can be tenfold too, and isn't in the spread.", "200 °C": {"log10_of_the_rate_per_s": {"ωB97M-V": -20.2, "PBE0-D3(BJ)": -18.8, "r²SCAN-D4": -17.9, "ωB97M(2)": -21.4, "CCSD(T)": -21.5}, "spread_across_methods_in_powers_of_ten": 3.6, "in_ωB97M-V": {"set_by": "the products' parting", "ΔH_kJ_per_mol": 362, "log10_of_the_prefactor_of_exp(−ΔH/RT)_per_s": 19.8}}, "300 °C": {"log10_of_the_rate_per_s": {"ωB97M-V": -13.2, "PBE0-D3(BJ)": -12.0, "r²SCAN-D4": -11.3, "ωB97M(2)": -14.1, "CCSD(T)": -14.3}, "spread_across_methods_in_powers_of_ten": 3.0, "in_ωB97M-V": {"set_by": "the products' parting", "ΔH_kJ_per_mol": 361, "log10_of_the_prefactor_of_exp(−ΔH/RT)_per_s": 19.8}}, "400 °C": {"log10_of_the_rate_per_s": {"ωB97M-V": -8.2, "PBE0-D3(BJ)": -7.3, "r²SCAN-D4": -6.6, "ωB97M(2)": -9.1, "CCSD(T)": -9.2}, "spread_across_methods_in_powers_of_ten": 2.5, "in_ωB97M-V": {"set_by": "the products' parting", "ΔH_kJ_per_mol": 360, "log10_of_the_prefactor_of_exp(−ΔH/RT)_per_s": 19.7}}}, "species": [{"species": "GaMe2(NHiPr)", "name": "(isopropylamido)dimethylgallium", "formula": "C5H14GaN", "spin": "singlet", "starts_relaxed": {"by the learned potential": 32, "by DFT, until clearly higher": 3}, "in_PBE0-D3(BJ)": {"bonds_to_the_centre": [{"ligand": "Me", "count": 2, "distances_Å": {"Ga–C": 1.954}, "bond_order": 0.89, "relaxed_force_constant_N_per_m": 236, "ligand's_intrinsic_charge_e": -0.3}, {"ligand": "NHiPr", "count": 1, "distances_Å": {"Ga–N": 1.818}, "bond_order": 1.04, "relaxed_force_constant_N_per_m": 357, "ligand's_intrinsic_charge_e": -0.3}], "angles_degrees": {"C–Ga–C": [127], "C–Ga–N": [116, 117]}, "centre's_charge_e": {"intrinsic": 0.91, "Bader": 1.41}, "dipole_moment_D": 0.05, "highest_filled_level_eV": -6.41, "orbital_gap_eV": 6.04, "zero_point_energy_kJ_per_mol": 477.5, "entropy_at_298_K_J_per_mol_K": 445, "strongest_harmonic_infrared_bands_[cm⁻¹,km/mol]": [[496, 72], [772, 68], [1201, 94], [3112, 66], [3128, 76]], "atoms_Å": "Ga 0.000 0.000 0.000; C -0.995 0.551 -1.589; H -1.752 1.293 -1.330; H -1.516 -0.304 -2.027; H -0.339 0.977 -2.349; C -0.728 -0.709 1.672; H -0.316 -1.699 1.878; H -0.459 -0.062 2.510; H -1.815 -0.790 1.639; C 3.705 -1.299 0.495; C 2.777 -0.178 0.946; C 3.578 1.043 1.383; N 1.809 0.159 -0.076; H 3.131 -2.184 0.217; H 4.282 -0.984 -0.380; H 4.413 -1.574 1.280; H 2.213 -0.538 1.813; H 4.285 0.795 2.179; H 4.150 1.442 0.540; H 2.913 1.830 1.740; H 2.242 0.516 -0.915"}}, {"species": "GaMe2", "name": "dimethylgallium", "formula": "C2H6Ga", "spin": "doublet", "⟨S²⟩_in_ωB97M-V": 0.752, "starts_relaxed": {"by the learned potential": 16, "by DFT, until clearly higher": 1}, "in_PBE0-D3(BJ)": {"bonds_to_the_centre": [{"ligand": "Me", "count": 2, "distances_Å": {"Ga–C": 1.987}, "bond_order": 0.91, "relaxed_force_constant_N_per_m": 194, "ligand's_intrinsic_charge_e": -0.29}], "angles_degrees": {"C–Ga–C": [119]}, "centre's_charge_e": {"intrinsic": 0.59, "Bader": 0.81}, "centre's_intrinsic_spin_population": 0.76, "dipole_moment_D": 0.6, "highest_filled_level_eV": -4.92, "orbital_gap_eV": 3.0, "zero_point_energy_kJ_per_mol": 183.1, "entropy_at_298_K_J_per_mol_K": 323, "strongest_harmonic_infrared_bands_[cm⁻¹,km/mol]": [[501, 15], [542, 47], [774, 46], [3034, 21], [3117, 23]], "atoms_Å": "Ga 0.000 0.000 0.000; C -1.288 1.513 0.033; H -2.284 1.221 0.361; H -0.901 2.288 0.702; H -1.352 1.936 -0.973; C 1.880 0.365 -0.533; H 2.501 -0.528 -0.547; H 2.306 1.087 0.170; H 1.880 0.819 -1.527"}}, {"species": "NHiPr", "name": "isopropylaminyl radical", "formula": "C3H8N", "smiles": "CC(C)[NH]", "spin": "doublet", "⟨S²⟩_in_ωB97M-V": 0.754}], "run_times": ["search over shapes, conformers and spins, with the learned potential OrbMol-v2, 3 runs (9 to 21 atoms): 19 to 151 s each on 4 vCPUs (AMD EPYC).", "PBE0-D3(BJ) relaxations and vibrations, in the DFT code (21 atoms): 105 s on 8 vCPUs (AMD EPYC).", "single points in four functionals, with PBE0's charges and bond orders, in the DFT code (21 atoms): 89 s on 8 vCPUs (AMD EPYC).", "PBE0-D3(BJ) relaxations and vibrations, in the DFT code, 2 runs (9 to 12 atoms): 43 to 87 s each on 4 vCPUs (AMD EPYC).", "single points in four functionals, with PBE0's charges and bond orders, in the DFT code, 2 runs (9 to 12 atoms): 61 s each on 4 vCPUs (AMD EPYC).", "CCSD(T) in a triple-zeta basis, and MP2 in a quadruple-zeta one, in the DFT code (21 atoms): 368 s on 16 vCPUs (AMD EPYC).", "CCSD(T) in a triple-zeta basis, and MP2 in a quadruple-zeta one, in the DFT code, 2 runs (9 to 12 atoms): 42 to 126 s each on 8 vCPUs (AMD EPYC).", "PBE0-D3(BJ) single points of the two unrelaxed fragments, in the DFT code (9 atoms): 4 s on 4 vCPUs (AMD EPYC)."]}